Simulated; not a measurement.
{"material": "amorphous Hf₀.₇Dy₀.₃O₁.₈₅ on 4H-SiC", "family": "amorphous insulators on GaN and silicon carbide", "design": {"channel": "4H-SiC", "host": "Hf", "guest": "Dy", "share": 0.3, "nitrogen": 0}, "what": "one periodic stack of amorphous Hf₀.₇Dy₀.₃O₁.₈₅ and 4H-SiC(0001), with two interfaces", "formula": "Dy10Hf23C120H24O73Si120", "method": "Quenched from the melt with the learned potential PET-MAD, and partly relaxed in r²SCAN (our DFT code) with the channel's inner planes held. The barriers use this stack's line-up, HSE06 edges for the channel, and dielectric-dependent PBE0 edges for the vibrating glass. The channel is two mirrored halves, whose backs are capped with hydrogen and face each other across a gap.", "check_against_measurements": {"summary": "Barriers for holes were compared with 18 photoemission values from three groups, mostly of simple oxides on GaN. A change of insulator within one group's values was 0.63 eV off, against 1.03 eV for predicting no change, but among the metal oxides alone it was hardly better than predicting no change. Barriers for electrons failed the same check (1.6 eV off, no better than no change), and oxynitrides, the interface's own dipole and the other properties are unchecked.", "properties": {"barrier for holes": {"bar": "missed, with an error in a change of 0.63 eV, where 0.5 was allowed and predicting no change gives 1.03", "least_change_taken_as_resolved": "0.65 eV"}}, "failed": {"barrier for electrons": "an error in a change of 1.63 eV, against a bar of 0.50 and 1.60 for predicting no change"}}, "known_limit": "Against 12 measured cases on GaN and SiC, ten of this method's conduction edges were within about 0.8 eV, as often high as low. MgO's was about 3 eV too low, and that of an oxide of Al and Ti 1.5 eV too high. So a change in the barrier for electrons between insulators was no better than predicting none. Where our DFT code holds a lanthanide's 4f shell in the core, it uses pslibrary's PAW files with an added f projector. That projector was set by agreement with VASP, so a repeat in VASP isn't wholly independent.", "caveats": ["The learned potential treated Dy as Y. DFT has Dy with its 4f shell in the core, so the edges leave out any 4f levels.", "By our own rule, a cell is partly crystallised if its cations' strongest Bragg peak is over half a perfect crystal's. Glassy ones have 0.15 to 0.4 of it, and some lie between.", "The hybrid's gaps of these glasses can miss those of real films by about 2 eV either way. Silica's is 9.9 eV against a measured 8.9 (Afanas'ev and Stesmans, 2000), and MgO's barriers on GaN are 2.3 eV for holes and 0.1 for electrons, against a measured 1.2 and 2.8 (Supardan and colleagues, 2019)."], "against_photoemission": "This very pair wasn't compared. In the check's HfO₂ on 4H-SiC, the insulator's conduction edge over the channel's valence edge is 0.23 eV above one group's measured value, and the barrier for holes is 0.57 eV above one group's measured value. This design may miss by another amount.", "quench_ps": 13.8, "partly_crystallised": false, "strongest_bragg_peak_of_the_cations": 0.474, "barriers_ev": {"electrons": 0.685, "holes": 2.277}, "r2scan_gap_at_one_k_point_ev": 2.753, "largest_force_left_ev_angstrom": 0.12, "structure_from_learned_potential": {"lattice_angstrom": [[9.228, 5.328, 0.0], [-9.228, 5.328, 0.0], [0.0, 0.0, 43.791]], "sites_fractional": [["Si", 0.9998, 0.5002, 0.6259], ["Si", 0.1659, 0.8353, 0.6267], ["Si", 0.9982, 0.9967, 0.6264], ["Si", 0.1695, 0.3357, 0.6258], ["Si", 0.3314, 0.669, 0.6267], ["Si", 0.3332, 0.1705, 0.6281], ["Si", 0.5039, 0.5061, 0.6254], ["Si", 0.6685, 0.8326, 0.6257], ["Si", 0.4962, 0.9986, 0.6262], ["Si", 0.6658, 0.3352, 0.6267], ["Si", 0.8344, 0.6642, 0.6256], ["Si", 0.833, 0.1662, 0.626], ["C", 0.1654, 0.6679, 0.6119], ["C", 0.3329, 0.0027, 0.6125], ["C", 0.1654, 0.1665, 0.6126], ["C", 0.3335, 0.5033, 0.6118], ["C", 0.4997, 0.8333, 0.6123], ["C", 0.5, 0.335, 0.6121], ["C", 0.6702, 0.6694, 0.6108], ["C", 0.8337, 0.0009, 0.6117], ["C", 0.6651, 0.166, 0.6127], ["C", 0.8334, 0.4976, 0.6113], ["C", 0.0005, 0.8333, 0.6115], ["C", 0.0003, 0.333, 0.612], ["Si", 0.1662, 0.6669, 0.5686], ["Si", 0.3332, 0.0007, 0.5689], ["Si", 0.1665, 0.1665, 0.5689], ["Si", 0.3332, 0.5006, 0.5685], ["Si", 0.4997, 0.833, 0.5686], ["Si", 0.4999, 0.3333, 0.5688], ["Si", 0.6674, 0.6672, 0.5682], ["Si", 0.8335, 0.0001, 0.5684], ["Si", 0.6661, 0.1665, 0.5688], ["Si", 0.8331, 0.4994, 0.5684], ["Si", 0.0002, 0.8334, 0.5685], ["Si", 0.9999, 0.3331, 0.5685], ["C", 0.1667, 0.5, 0.554], ["C", 0.3333, 0.8333, 0.554], ["C", 0.1667, 1.0, 0.554], ["C", 0.3333, 0.3333, 0.554], ["C", 0.5, 0.6667, 0.554], ["C", 0.5, 0.1667, 0.554], ["C", 0.6667, 0.5, 0.554], ["C", 0.8333, 0.8333, 0.554], ["C", 0.6667, 1.0, 0.554], ["C", 0.8333, 0.3333, 0.554], ["C", 0.0, 0.6667, 0.554], ["C", 0.0, 0.1667, 0.554], ["Si", 0.1667, 0.5, 0.5108], ["Si", 0.3333, 0.8333, 0.5108], ["Si", 0.1667, 1.0, 0.5108], ["Si", 0.3333, 0.3333, 0.5108], ["Si", 0.5, 0.6667, 0.5108], ["Si", 0.5, 0.1667, 0.5108], ["Si", 0.6667, 0.5, 0.5108], ["Si", 0.8333, 0.8333, 0.5108], ["Si", 0.6667, 1.0, 0.5108], ["Si", 0.8333, 0.3333, 0.5108], ["Si", 0.0, 0.6667, 0.5108], ["Si", 0.0, 0.1667, 0.5108], ["C", 0.1667, 0.6667, 0.4964], ["C", 0.3333, 0.0, 0.4964], ["C", 0.1667, 0.1667, 0.4964], ["C", 0.3333, 0.5, 0.4964], ["C", 0.5, 0.8333, 0.4964], ["C", 0.5, 0.3333, 0.4964], ["C", 0.6667, 0.6667, 0.4964], ["C", 0.8333, 0.0, 0.4964], ["C", 0.6667, 0.1667, 0.4964], ["C", 0.8333, 0.5, 0.4964], ["C", 0.0, 0.8333, 0.4964], ["C", 0.0, 0.3333, 0.4964], ["Si", 0.1667, 0.6667, 0.4533], ["Si", 0.3333, 0.0, 0.4533], ["Si", 0.1667, 0.1667, 0.4533], ["Si", 0.3333, 0.5, 0.4533], ["Si", 0.5, 0.8333, 0.4533], ["Si", 0.5, 0.3333, 0.4533], ["Si", 0.6667, 0.6667, 0.4533], ["Si", 0.8333, 0.0, 0.4533], ["Si", 0.6667, 0.1667, 0.4533], ["Si", 0.8333, 0.5, 0.4533], ["Si", 0.0, 0.8333, 0.4533], ["Si", 0.0, 0.3333, 0.4533], ["C", 1.0, 0.5, 0.4391], ["C", 0.1667, 0.8333, 0.4391], ["C", 0.0, 0.0, 0.4391], ["C", 0.1667, 0.3333, 0.4391], ["C", 0.3333, 0.6667, 0.4391], ["C", 0.3333, 0.1667, 0.4391], ["C", 0.5, 0.5, 0.4391], ["C", 0.6667, 0.8333, 0.4391], ["C", 0.5, 1.0, 0.4391], ["C", 0.6667, 0.3333, 0.4391], ["C", 0.8333, 0.6667, 0.4391], ["C", 0.8333, 0.1667, 0.4391], ["Si", 1.0, 0.5, 0.3958], ["Si", 0.1667, 0.8333, 0.3958], ["Si", 0.0, 0.0, 0.3958], ["Si", 0.1667, 0.3333, 0.3958], ["Si", 0.3333, 0.6667, 0.3958], ["Si", 0.3333, 0.1667, 0.3958], ["Si", 0.5, 0.5, 0.3958], ["Si", 0.6667, 0.8333, 0.3958], ["Si", 0.5, 1.0, 0.3958], ["Si", 0.6667, 0.3333, 0.3958], ["Si", 0.8333, 0.6667, 0.3958], ["Si", 0.8333, 0.1667, 0.3958], ["C", 0.1667, 0.6667, 0.3814], ["C", 0.3333, 0.0, 0.3814], ["C", 0.1667, 0.1667, 0.3814], ["C", 0.3333, 0.5, 0.3814], ["C", 0.5, 0.8333, 0.3814], ["C", 0.5, 0.3333, 0.3814], ["C", 0.6667, 0.6667, 0.3814], ["C", 0.8333, 0.0, 0.3814], ["C", 0.6667, 0.1667, 0.3814], ["C", 0.8333, 0.5, 0.3814], ["C", 0.0, 0.8333, 0.3814], ["C", 0.0, 0.3333, 0.3814], ["H", 0.1667, 0.6667, 0.357], ["H", 0.3333, 0.0, 0.357], ["H", 0.1667, 0.1667, 0.357], ["H", 0.3333, 0.5, 0.357], ["H", 0.5, 0.8333, 0.357], ["H", 0.5, 0.3333, 0.357], ["H", 0.6667, 0.6667, 0.357], ["H", 0.8333, 0.0, 0.357], ["H", 0.6667, 0.1667, 0.357], ["H", 0.8333, 0.5, 0.357], ["H", 0.0, 0.8333, 0.357], ["H", 0.0, 0.3333, 0.357], ["Si", 0.0012, 0.5048, 0.9998], ["Si", 0.1709, 0.8376, 0.0007], ["Si", 0.9976, 0.9977, 0.9999], ["Si", 0.1699, 0.3378, 0.9991], ["Si", 0.3317, 0.6693, 0.0002], ["Si", 0.332, 0.1682, 0.9998], ["Si", 0.5015, 0.5015, 0.9985], ["Si", 0.6671, 0.8346, 0.9998], ["Si", 0.506, 0.0054, 0.0007], ["Si", 0.6687, 0.3325, 0.0], ["Si", 0.8323, 0.6656, 0.0001], ["Si", 0.8393, 0.1679, 0.0011], ["C", 0.1673, 0.67, 0.0149], ["C", 0.3364, 0.004, 0.0146], ["C", 0.1648, 0.1673, 0.0135], ["C", 0.3366, 0.5031, 0.0136], ["C", 0.5007, 0.835, 0.0137], ["C", 0.5007, 0.3347, 0.0132], ["C", 0.6661, 0.6665, 0.0139], ["C", 0.8337, 0.9986, 0.015], ["C", 0.6714, 0.1695, 0.015], ["C", 0.8329, 0.5006, 0.0143], ["C", 0.0006, 0.8327, 0.0138], ["C", 0.0045, 0.3388, 0.014], ["Si", 0.1667, 0.6672, 0.0577], ["Si", 0.3339, 0.0007, 0.0576], ["Si", 0.166, 0.1668, 0.0571], ["Si", 0.3341, 0.5005, 0.0571], ["Si", 0.5001, 0.8336, 0.0573], ["Si", 0.5001, 0.3338, 0.057], ["Si", 0.6662, 0.6663, 0.0573], ["Si", 0.8333, 0.9994, 0.0577], ["Si", 0.6675, 0.1673, 0.0577], ["Si", 0.8332, 0.5, 0.0575], ["Si", 0.9999, 0.8331, 0.0574], ["Si", 0.0012, 0.3347, 0.0573], ["C", 0.1667, 0.5, 0.0717], ["C", 0.3333, 0.8333, 0.0717], ["C", 0.1667, 1.0, 0.0717], ["C", 0.3333, 0.3333, 0.0717], ["C", 0.5, 0.6667, 0.0717], ["C", 0.5, 0.1667, 0.0717], ["C", 0.6667, 0.5, 0.0717], ["C", 0.8333, 0.8333, 0.0717], ["C", 0.6667, 1.0, 0.0717], ["C", 0.8333, 0.3333, 0.0717], ["C", 0.0, 0.6667, 0.0717], ["C", 0.0, 0.1667, 0.0717], ["Si", 0.1667, 0.5, 0.115], ["Si", 0.3333, 0.8333, 0.115], ["Si", 0.1667, 1.0, 0.115], ["Si", 0.3333, 0.3333, 0.115], ["Si", 0.5, 0.6667, 0.115], ["Si", 0.5, 0.1667, 0.115], ["Si", 0.6667, 0.5, 0.115], ["Si", 0.8333, 0.8333, 0.115], ["Si", 0.6667, 1.0, 0.115], ["Si", 0.8333, 0.3333, 0.115], ["Si", 0.0, 0.6667, 0.115], ["Si", 0.0, 0.1667, 0.115], ["C", 0.1667, 0.6667, 0.1294], ["C", 0.3333, 0.0, 0.1294], ["C", 0.1667, 0.1667, 0.1294], ["C", 0.3333, 0.5, 0.1294], ["C", 0.5, 0.8333, 0.1294], ["C", 0.5, 0.3333, 0.1294], ["C", 0.6667, 0.6667, 0.1294], ["C", 0.8333, 0.0, 0.1294], ["C", 0.6667, 0.1667, 0.1294], ["C", 0.8333, 0.5, 0.1294], ["C", 0.0, 0.8333, 0.1294], ["C", 0.0, 0.3333, 0.1294], ["Si", 0.1667, 0.6667, 0.1725], ["Si", 0.3333, 0.0, 0.1725], ["Si", 0.1667, 0.1667, 0.1725], ["Si", 0.3333, 0.5, 0.1725], ["Si", 0.5, 0.8333, 0.1725], ["Si", 0.5, 0.3333, 0.1725], ["Si", 0.6667, 0.6667, 0.1725], ["Si", 0.8333, 0.0, 0.1725], ["Si", 0.6667, 0.1667, 0.1725], ["Si", 0.8333, 0.5, 0.1725], ["Si", 0.0, 0.8333, 0.1725], ["Si", 0.0, 0.3333, 0.1725], ["C", 1.0, 0.5, 0.1867], ["C", 0.1667, 0.8333, 0.1867], ["C", 0.0, 0.0, 0.1867], ["C", 0.1667, 0.3333, 0.1867], ["C", 0.3333, 0.6667, 0.1867], ["C", 0.3333, 0.1667, 0.1867], ["C", 0.5, 0.5, 0.1867], ["C", 0.6667, 0.8333, 0.1867], ["C", 0.5, 1.0, 0.1867], ["C", 0.6667, 0.3333, 0.1867], ["C", 0.8333, 0.6667, 0.1867], ["C", 0.8333, 0.1667, 0.1867], ["Si", 1.0, 0.5, 0.23], ["Si", 0.1667, 0.8333, 0.23], ["Si", 0.0, 0.0, 0.23], ["Si", 0.1667, 0.3333, 0.23], ["Si", 0.3333, 0.6667, 0.23], ["Si", 0.3333, 0.1667, 0.23], ["Si", 0.5, 0.5, 0.23], ["Si", 0.6667, 0.8333, 0.23], ["Si", 0.5, 1.0, 0.23], ["Si", 0.6667, 0.3333, 0.23], ["Si", 0.8333, 0.6667, 0.23], ["Si", 0.8333, 0.1667, 0.23], ["C", 0.1667, 0.6667, 0.2444], ["C", 0.3333, 0.0, 0.2444], ["C", 0.1667, 0.1667, 0.2444], ["C", 0.3333, 0.5, 0.2444], ["C", 0.5, 0.8333, 0.2444], ["C", 0.5, 0.3333, 0.2444], ["C", 0.6667, 0.6667, 0.2444], ["C", 0.8333, 0.0, 0.2444], ["C", 0.6667, 0.1667, 0.2444], ["C", 0.8333, 0.5, 0.2444], ["C", 0.0, 0.8333, 0.2444], ["C", 0.0, 0.3333, 0.2444], ["H", 0.1667, 0.6667, 0.2688], ["H", 0.3333, 0.0, 0.2688], ["H", 0.1667, 0.1667, 0.2688], ["H", 0.3333, 0.5, 0.2688], ["H", 0.5, 0.8333, 0.2688], ["H", 0.5, 0.3333, 0.2688], ["H", 0.6667, 0.6667, 0.2688], ["H", 0.8333, 0.0, 0.2688], ["H", 0.6667, 0.1667, 0.2688], ["H", 0.8333, 0.5, 0.2688], ["H", 0.0, 0.8333, 0.2688], ["H", 0.0, 0.3333, 0.2688], ["O", 0.2657, 0.3746, 0.8994], ["O", 0.9684, 0.2285, 0.7859], ["O", 0.3549, 0.0081, 0.7274], ["O", 0.2375, 0.0571, 0.9053], ["O", 0.1817, 0.6648, 0.7209], ["O", 0.7482, 0.3641, 0.8443], ["O", 0.6721, 0.333, 0.9622], ["O", 0.4372, 0.2833, 0.8411], ["O", 0.6978, 0.8317, 0.7793], ["Hf", 0.0909, 0.4008, 0.8742], ["O", 0.387, 0.7329, 0.7869], ["Hf", 0.8064, 0.7654, 0.8127], ["O", 0.1522, 0.8005, 0.7833], ["O", 0.9612, 0.2291, 0.9018], ["O", 0.3321, 0.1829, 0.6652], ["Hf", 0.1003, 0.2088, 0.8167], ["Hf", 0.1237, 0.6766, 0.9316], ["O", 0.4799, 0.6714, 0.9023], ["Hf", 0.3425, 0.5317, 0.9327], ["O", 0.5689, 0.0483, 0.8513], ["O", 0.9876, 0.9822, 0.962], ["Dy", 0.4618, 0.5102, 0.8639], ["O", 0.8439, 0.4935, 0.7269], ["O", 0.3173, 0.6737, 0.6647], ["Hf", 0.3111, 0.8553, 0.6964], ["Hf", 0.5506, 0.1387, 0.7508], ["O", 0.5356, 0.1249, 0.9067], ["Hf", 0.815, 0.8234, 0.9348], ["O", 0.3247, 0.8385, 0.9137], ["Dy", 0.4795, 0.6663, 0.7506], ["Hf", 0.8303, 0.3566, 0.6934], ["O", 0.6868, 0.1655, 0.7149], ["Dy", 0.4362, 0.3673, 0.695], ["O", 0.6956, 0.0968, 0.7788], ["O", 0.6737, 0.3383, 0.6644], ["Hf", 0.8624, 0.0448, 0.871], ["O", 0.1859, 0.8482, 0.9627], ["Hf", 0.6871, 0.509, 0.7526], ["Hf", 0.1167, 0.9183, 0.8711], ["O", 0.2512, 0.2255, 0.7881], ["Hf", 0.6523, 0.9786, 0.6911], ["O", 0.0012, 0.4884, 0.6639], ["O", 0.3224, 0.161, 0.9621], ["Dy", 0.5681, 0.9018, 0.8113], ["O", 0.0306, 0.5383, 0.8561], ["Hf", 0.8417, 0.3132, 0.8046], ["Hf", 0.5633, 0.2307, 0.8658], ["Dy", 0.8508, 0.7897, 0.6972], ["O", 0.5324, 0.38, 0.8951], ["O", 0.0025, 0.5256, 0.9629], ["Hf", 0.8678, 0.0344, 0.7635], ["O", 0.0697, 0.0793, 0.8531], ["O", 0.0224, 0.8118, 0.73], ["O", 0.9446, 0.9601, 0.9021], ["O", 0.4885, 0.9828, 0.6647], ["O", 0.7498, 0.6548, 0.9051], ["O", 0.9281, 0.2322, 0.8428], ["Hf", 0.3646, 0.0259, 0.9355], ["O", 0.1696, 0.5408, 0.9107], ["O", 0.5157, 0.0227, 0.9636], ["O", 0.2589, 0.886, 0.8514], ["O", 0.804, 0.975, 0.7181], ["O", 0.9872, 0.986, 0.664], ["Hf", 0.1881, 0.5075, 0.6943], ["O", 0.2231, 0.4042, 0.8398], ["Hf", 0.4573, 0.2987, 0.7967], ["O", 0.7467, 0.8955, 0.8394], ["O", 0.8393, 0.6566, 0.6621], ["O", 0.6738, 0.8319, 0.9625], ["O", 0.8469, 0.6543, 0.7793], ["Dy", 0.2056, 0.6972, 0.8206], ["O", 0.6722, 0.3293, 0.7827], ["O", 0.3265, 0.479, 0.7194], ["O", 0.3149, 0.6623, 0.9628], ["Dy", 0.7569, 0.2022, 0.9278], ["O", 0.1753, 0.3445, 0.6641], ["Dy", 0.1777, 0.001, 0.7618], ["O", 0.4086, 0.0951, 0.7852], ["O", 0.8284, 0.1638, 0.6647], ["O", 0.188, 0.3467, 0.9616], ["O", 0.5227, 0.307, 0.7364], ["O", 0.0245, 0.7296, 0.8994], ["Hf", 0.8523, 0.5731, 0.8679], ["O", 0.6934, 0.9783, 0.9009], ["O", 0.53, 0.5038, 0.781], ["O", 0.9564, 0.7663, 0.8428], ["Hf", 0.6641, 0.4716, 0.9302], ["O", 0.0574, 0.0972, 0.7392], ["O", 0.4212, 0.7387, 0.8484], ["Hf", 0.0289, 0.6529, 0.7536], ["O", 0.5109, 0.5218, 0.6617], ["O", 0.1759, 0.8419, 0.6641], ["Dy", 0.1283, 0.1665, 0.9271], ["O", 0.9944, 0.5003, 0.7896], ["O", 0.0022, 0.3446, 0.7124], ["Dy", 0.0223, 0.1585, 0.6951], ["O", 0.6854, 0.5942, 0.8426], ["O", 0.4887, 0.8432, 0.7175], ["O", 0.8531, 0.1658, 0.9648], ["O", 0.9756, 0.9779, 0.7948], ["O", 0.5031, 0.5019, 0.9595], ["O", 0.6497, 0.6271, 0.7237], ["Hf", 0.4834, 0.8691, 0.884], ["O", 0.6777, 0.8419, 0.6634], ["O", 0.7984, 0.4226, 0.9056], ["O", 0.8213, 0.6636, 0.9619]]}, "structure_after_r2scan": {"lattice_angstrom": [[9.228, 5.328, 0.0], [-9.228, 5.328, 0.0], [0.0, 0.0, 43.791]], "sites_fractional": [["Si", 0.999, 0.4989, 0.6257], ["Si", 0.1654, 0.8339, 0.6265], ["Si", 0.9971, 0.9949, 0.6262], ["Si", 0.1684, 0.3339, 0.6256], ["Si", 0.3305, 0.6671, 0.6264], ["Si", 0.3324, 0.1694, 0.628], ["Si", 0.503, 0.5044, 0.6252], ["Si", 0.6677, 0.8311, 0.6254], ["Si", 0.4957, 0.997, 0.6261], ["Si", 0.6652, 0.3338, 0.6264], ["Si", 0.8334, 0.6629, 0.6254], ["Si", 0.8322, 0.1647, 0.6258], ["C", 0.1648, 0.6666, 0.6119], ["C", 0.3325, 0.0016, 0.6125], ["C", 0.1646, 0.165, 0.6125], ["C", 0.3328, 0.5017, 0.6117], ["C", 0.499, 0.8318, 0.6122], ["C", 0.4995, 0.3338, 0.612], ["C", 0.6692, 0.6679, 0.6107], ["C", 0.833, 0.9996, 0.6115], ["C", 0.6644, 0.1647, 0.6127], ["C", 0.8327, 0.4967, 0.6112], ["C", 0.9999, 0.8319, 0.6115], ["C", 0.9996, 0.3318, 0.612], ["Si", 0.166, 0.6666, 0.5686], ["Si", 0.3332, 0.0007, 0.5689], ["Si", 0.1663, 0.1662, 0.5689], ["Si", 0.3331, 0.5005, 0.5685], ["Si", 0.4996, 0.8327, 0.5686], ["Si", 0.4999, 0.3331, 0.5688], ["Si", 0.6673, 0.667, 0.5681], ["Si", 0.8335, 0.0, 0.5684], ["Si", 0.666, 0.1662, 0.5688], ["Si", 0.8331, 0.4993, 0.5684], ["Si", 0.0002, 0.8332, 0.5685], ["Si", 0.9998, 0.3328, 0.5685], ["C", 0.1667, 0.5, 0.554], ["C", 0.3333, 0.8333, 0.554], ["C", 0.1667, 1.0, 0.554], ["C", 0.3333, 0.3333, 0.554], ["C", 0.5, 0.6667, 0.554], ["C", 0.5, 0.1667, 0.554], ["C", 0.6667, 0.5, 0.554], ["C", 0.8333, 0.8333, 0.554], ["C", 0.6667, 1.0, 0.554], ["C", 0.8333, 0.3333, 0.554], ["C", 0.0, 0.6667, 0.554], ["C", 0.0, 0.1667, 0.554], ["Si", 0.1667, 0.5, 0.5108], ["Si", 0.3333, 0.8333, 0.5108], ["Si", 0.1667, 1.0, 0.5108], ["Si", 0.3333, 0.3333, 0.5108], ["Si", 0.5, 0.6667, 0.5108], ["Si", 0.5, 0.1667, 0.5108], ["Si", 0.6667, 0.5, 0.5108], ["Si", 0.8333, 0.8333, 0.5108], ["Si", 0.6667, 1.0, 0.5108], ["Si", 0.8333, 0.3333, 0.5108], ["Si", 0.0, 0.6667, 0.5108], ["Si", 0.0, 0.1667, 0.5108], ["C", 0.1667, 0.6667, 0.4964], ["C", 0.3333, 0.0, 0.4964], ["C", 0.1667, 0.1667, 0.4964], ["C", 0.3333, 0.5, 0.4964], ["C", 0.5, 0.8333, 0.4964], ["C", 0.5, 0.3333, 0.4964], ["C", 0.6667, 0.6667, 0.4964], ["C", 0.8333, 0.0, 0.4964], ["C", 0.6667, 0.1667, 0.4964], ["C", 0.8333, 0.5, 0.4964], ["C", 0.0, 0.8333, 0.4964], ["C", 0.0, 0.3333, 0.4964], ["Si", 0.1667, 0.6667, 0.4533], ["Si", 0.3333, 0.0, 0.4533], ["Si", 0.1667, 0.1667, 0.4533], ["Si", 0.3333, 0.5, 0.4533], ["Si", 0.5, 0.8333, 0.4533], ["Si", 0.5, 0.3333, 0.4533], ["Si", 0.6667, 0.6667, 0.4533], ["Si", 0.8333, 0.0, 0.4533], ["Si", 0.6667, 0.1667, 0.4533], ["Si", 0.8333, 0.5, 0.4533], ["Si", 0.0, 0.8333, 0.4533], ["Si", 0.0, 0.3333, 0.4533], ["C", 1.0, 0.5, 0.4391], ["C", 0.1667, 0.8333, 0.4391], ["C", 0.0, 0.0, 0.4391], ["C", 0.1667, 0.3333, 0.4391], ["C", 0.3333, 0.6667, 0.4391], ["C", 0.3333, 0.1667, 0.4391], ["C", 0.5, 0.5, 0.4391], ["C", 0.6667, 0.8333, 0.4391], ["C", 0.5, 1.0, 0.4391], ["C", 0.6667, 0.3333, 0.4391], ["C", 0.8333, 0.6667, 0.4391], ["C", 0.8333, 0.1667, 0.4391], ["Si", 1.0, 0.5, 0.3958], ["Si", 0.1667, 0.8333, 0.3958], ["Si", 0.0, 0.0, 0.3958], ["Si", 0.1667, 0.3333, 0.3958], ["Si", 0.3333, 0.6667, 0.3958], ["Si", 0.3333, 0.1667, 0.3958], ["Si", 0.5, 0.5, 0.3958], ["Si", 0.6667, 0.8333, 0.3958], ["Si", 0.5, 1.0, 0.3958], ["Si", 0.6667, 0.3333, 0.3958], ["Si", 0.8333, 0.6667, 0.3958], ["Si", 0.8333, 0.1667, 0.3958], ["C", 0.1667, 0.6667, 0.3814], ["C", 0.3333, 0.0, 0.3814], ["C", 0.1667, 0.1667, 0.3814], ["C", 0.3333, 0.5, 0.3814], ["C", 0.5, 0.8333, 0.3814], ["C", 0.5, 0.3333, 0.3814], ["C", 0.6667, 0.6667, 0.3814], ["C", 0.8333, 0.0, 0.3814], ["C", 0.6667, 0.1667, 0.3814], ["C", 0.8333, 0.5, 0.3814], ["C", 0.0, 0.8333, 0.3814], ["C", 0.0, 0.3333, 0.3814], ["H", 0.1667, 0.6667, 0.357], ["H", 0.3333, 0.0, 0.357], ["H", 0.1667, 0.1667, 0.357], ["H", 0.3333, 0.5, 0.357], ["H", 0.5, 0.8333, 0.357], ["H", 0.5, 0.3333, 0.357], ["H", 0.6667, 0.6667, 0.357], ["H", 0.8333, 0.0, 0.357], ["H", 0.6667, 0.1667, 0.357], ["H", 0.8333, 0.5, 0.357], ["H", 0.0, 0.8333, 0.357], ["H", 0.0, 0.3333, 0.357], ["Si", 0.0001, 0.5028, 0.9997], ["Si", 0.1703, 0.8356, 1.0], ["Si", 0.9947, 0.996, 0.9993], ["Si", 0.1682, 0.3347, 0.9991], ["Si", 0.3304, 0.667, 1.0], ["Si", 0.3305, 0.1647, 0.9993], ["Si", 0.5011, 0.4997, 0.9986], ["Si", 0.6648, 0.8326, 0.0], ["Si", 0.5049, 0.0033, 0.0011], ["Si", 0.6683, 0.3316, 0.0001], ["Si", 0.8309, 0.6661, 0.9994], ["Si", 0.8376, 0.1662, 0.0012], ["C", 0.1663, 0.6683, 0.0145], ["C", 0.3348, 0.0016, 0.0144], ["C", 0.1637, 0.1649, 0.0131], ["C", 0.3353, 0.501, 0.0134], ["C", 0.4985, 0.8327, 0.0139], ["C", 0.4993, 0.3321, 0.0129], ["C", 0.6652, 0.6653, 0.014], ["C", 0.8321, 0.9972, 0.015], ["C", 0.6706, 0.1685, 0.015], ["C", 0.8324, 0.5005, 0.0139], ["C", 0.0004, 0.8322, 0.0131], ["C", 0.0035, 0.337, 0.014], ["Si", 0.1666, 0.667, 0.0575], ["Si", 0.3334, 0.0002, 0.0575], ["Si", 0.1656, 0.1661, 0.0569], ["Si", 0.3339, 0.5002, 0.057], ["Si", 0.4996, 0.833, 0.0573], ["Si", 0.4998, 0.3331, 0.0569], ["Si", 0.6661, 0.666, 0.0572], ["Si", 0.8331, 0.9992, 0.0576], ["Si", 0.6675, 0.1672, 0.0577], ["Si", 0.8331, 0.5001, 0.0573], ["Si", 0.9999, 0.8329, 0.057], ["Si", 0.0011, 0.3344, 0.0572], ["C", 0.1667, 0.5, 0.0717], ["C", 0.3333, 0.8333, 0.0717], ["C", 0.1667, 1.0, 0.0717], ["C", 0.3333, 0.3333, 0.0717], ["C", 0.5, 0.6667, 0.0717], ["C", 0.5, 0.1667, 0.0717], ["C", 0.6667, 0.5, 0.0717], ["C", 0.8333, 0.8333, 0.0717], ["C", 0.6667, 1.0, 0.0717], ["C", 0.8333, 0.3333, 0.0717], ["C", 0.0, 0.6667, 0.0717], ["C", 0.0, 0.1667, 0.0717], ["Si", 0.1667, 0.5, 0.115], ["Si", 0.3333, 0.8333, 0.115], ["Si", 0.1667, 1.0, 0.115], ["Si", 0.3333, 0.3333, 0.115], ["Si", 0.5, 0.6667, 0.115], ["Si", 0.5, 0.1667, 0.115], ["Si", 0.6667, 0.5, 0.115], ["Si", 0.8333, 0.8333, 0.115], ["Si", 0.6667, 1.0, 0.115], ["Si", 0.8333, 0.3333, 0.115], ["Si", 0.0, 0.6667, 0.115], ["Si", 0.0, 0.1667, 0.115], ["C", 0.1667, 0.6667, 0.1294], ["C", 0.3333, 0.0, 0.1294], ["C", 0.1667, 0.1667, 0.1294], ["C", 0.3333, 0.5, 0.1294], ["C", 0.5, 0.8333, 0.1294], ["C", 0.5, 0.3333, 0.1294], ["C", 0.6667, 0.6667, 0.1294], ["C", 0.8333, 0.0, 0.1294], ["C", 0.6667, 0.1667, 0.1294], ["C", 0.8333, 0.5, 0.1294], ["C", 0.0, 0.8333, 0.1294], ["C", 0.0, 0.3333, 0.1294], ["Si", 0.1667, 0.6667, 0.1725], ["Si", 0.3333, 0.0, 0.1725], ["Si", 0.1667, 0.1667, 0.1725], ["Si", 0.3333, 0.5, 0.1725], ["Si", 0.5, 0.8333, 0.1725], ["Si", 0.5, 0.3333, 0.1725], ["Si", 0.6667, 0.6667, 0.1725], ["Si", 0.8333, 0.0, 0.1725], ["Si", 0.6667, 0.1667, 0.1725], ["Si", 0.8333, 0.5, 0.1725], ["Si", 0.0, 0.8333, 0.1725], ["Si", 0.0, 0.3333, 0.1725], ["C", 1.0, 0.5, 0.1867], ["C", 0.1667, 0.8333, 0.1867], ["C", 0.0, 0.0, 0.1867], ["C", 0.1667, 0.3333, 0.1867], ["C", 0.3333, 0.6667, 0.1867], ["C", 0.3333, 0.1667, 0.1867], ["C", 0.5, 0.5, 0.1867], ["C", 0.6667, 0.8333, 0.1867], ["C", 0.5, 1.0, 0.1867], ["C", 0.6667, 0.3333, 0.1867], ["C", 0.8333, 0.6667, 0.1867], ["C", 0.8333, 0.1667, 0.1867], ["Si", 1.0, 0.5, 0.23], ["Si", 0.1667, 0.8333, 0.23], ["Si", 0.0, 0.0, 0.23], ["Si", 0.1667, 0.3333, 0.23], ["Si", 0.3333, 0.6667, 0.23], ["Si", 0.3333, 0.1667, 0.23], ["Si", 0.5, 0.5, 0.23], ["Si", 0.6667, 0.8333, 0.23], ["Si", 0.5, 1.0, 0.23], ["Si", 0.6667, 0.3333, 0.23], ["Si", 0.8333, 0.6667, 0.23], ["Si", 0.8333, 0.1667, 0.23], ["C", 0.1667, 0.6667, 0.2444], ["C", 0.3333, 0.0, 0.2444], ["C", 0.1667, 0.1667, 0.2444], ["C", 0.3333, 0.5, 0.2444], ["C", 0.5, 0.8333, 0.2444], ["C", 0.5, 0.3333, 0.2444], ["C", 0.6667, 0.6667, 0.2444], ["C", 0.8333, 0.0, 0.2444], ["C", 0.6667, 0.1667, 0.2444], ["C", 0.8333, 0.5, 0.2444], ["C", 0.0, 0.8333, 0.2444], ["C", 0.0, 0.3333, 0.2444], ["H", 0.1667, 0.6667, 0.2688], ["H", 0.3333, 0.0, 0.2688], ["H", 0.1667, 0.1667, 0.2688], ["H", 0.3333, 0.5, 0.2688], ["H", 0.5, 0.8333, 0.2688], ["H", 0.5, 0.3333, 0.2688], ["H", 0.6667, 0.6667, 0.2688], ["H", 0.8333, 0.0, 0.2688], ["H", 0.6667, 0.1667, 0.2688], ["H", 0.8333, 0.5, 0.2688], ["H", 0.0, 0.8333, 0.2688], ["H", 0.0, 0.3333, 0.2688], ["O", 0.2702, 0.3655, 0.9], ["O", 0.9691, 0.2249, 0.7851], ["O", 0.3551, 0.0044, 0.7273], ["O", 0.2573, 0.0616, 0.9027], ["O", 0.1811, 0.661, 0.7206], ["O", 0.743, 0.348, 0.8472], ["O", 0.6748, 0.3353, 0.9621], ["O", 0.4353, 0.2736, 0.8415], ["O", 0.6961, 0.8265, 0.7795], ["Hf", 0.0941, 0.3971, 0.8735], ["O", 0.3871, 0.7304, 0.7877], ["Hf", 0.8081, 0.759, 0.8126], ["O", 0.1523, 0.7956, 0.7825], ["O", 0.9598, 0.2262, 0.9007], ["O", 0.3314, 0.1829, 0.6651], ["Hf", 0.1018, 0.2051, 0.8156], ["Hf", 0.1238, 0.6694, 0.9311], ["O", 0.4827, 0.6551, 0.903], ["Hf", 0.3391, 0.5203, 0.9337], ["O", 0.583, 0.0342, 0.8554], ["O", 0.9809, 0.982, 0.9613], ["Dy", 0.463, 0.4925, 0.8647], ["O", 0.8421, 0.4896, 0.7266], ["O", 0.3157, 0.6703, 0.6645], ["Hf", 0.3102, 0.8515, 0.696], ["Hf", 0.5498, 0.1334, 0.7507], ["O", 0.5531, 0.128, 0.9087], ["Hf", 0.8051, 0.8346, 0.9322], ["O", 0.3327, 0.8336, 0.9127], ["Dy", 0.478, 0.6617, 0.7508], ["Hf", 0.8289, 0.3531, 0.693], ["O", 0.6866, 0.1622, 0.715], ["Dy", 0.4373, 0.3664, 0.695], ["O", 0.6945, 0.0923, 0.7798], ["O", 0.6729, 0.3355, 0.6642], ["Hf", 0.8696, 0.0411, 0.8706], ["O", 0.1877, 0.8432, 0.9617], ["Hf", 0.6855, 0.5046, 0.7525], ["Hf", 0.1215, 0.9175, 0.8702], ["O", 0.253, 0.2207, 0.7875], ["Hf", 0.6514, 0.9753, 0.691], ["O", 0.9994, 0.4862, 0.6637], ["O", 0.3191, 0.1517, 0.9613], ["Dy", 0.5697, 0.8958, 0.8126], ["O", 0.0306, 0.5306, 0.8552], ["Hf", 0.8417, 0.3078, 0.8051], ["Hf", 0.5543, 0.2106, 0.8665], ["Dy", 0.8494, 0.7872, 0.697], ["O", 0.5545, 0.3799, 0.8942], ["O", 0.0014, 0.5186, 0.9625], ["Hf", 0.8676, 0.0288, 0.7634], ["O", 0.0692, 0.0732, 0.8516], ["O", 0.0219, 0.8078, 0.7297], ["O", 0.9626, 0.9637, 0.9013], ["O", 0.4883, 0.9802, 0.6646], ["O", 0.7553, 0.6613, 0.9041], ["O", 0.9317, 0.2275, 0.842], ["Hf", 0.3719, 0.0203, 0.9351], ["O", 0.1728, 0.5354, 0.9099], ["O", 0.5152, 0.0191, 0.9642], ["O", 0.264, 0.8977, 0.8475], ["O", 0.8045, 0.973, 0.7179], ["O", 0.985, 0.9828, 0.6638], ["Hf", 0.1874, 0.5037, 0.6941], ["O", 0.2272, 0.3965, 0.8399], ["Hf", 0.4585, 0.2931, 0.7971], ["O", 0.7503, 0.8897, 0.8395], ["O", 0.8372, 0.6547, 0.6619], ["O", 0.6661, 0.8273, 0.963], ["O", 0.847, 0.6515, 0.7787], ["Dy", 0.2061, 0.6981, 0.8206], ["O", 0.6726, 0.3263, 0.7835], ["O", 0.3264, 0.4761, 0.7191], ["O", 0.312, 0.6563, 0.9624], ["Dy", 0.777, 0.2298, 0.9289], ["O", 0.1735, 0.3416, 0.6639], ["Dy", 0.1786, 0.9962, 0.7617], ["O", 0.4091, 0.0904, 0.7854], ["O", 0.8275, 0.1612, 0.6645], ["O", 0.1865, 0.3402, 0.9614], ["O", 0.5242, 0.3024, 0.7364], ["O", 0.0372, 0.7317, 0.8977], ["Hf", 0.853, 0.57, 0.8685], ["O", 0.7082, 0.9401, 0.9034], ["O", 0.528, 0.4981, 0.7809], ["O", 0.959, 0.7603, 0.8423], ["Hf", 0.6767, 0.4835, 0.9313], ["O", 0.0572, 0.0925, 0.7389], ["O", 0.4189, 0.732, 0.8495], ["Hf", 0.0277, 0.6486, 0.753], ["O", 0.5104, 0.5195, 0.6616], ["O", 0.1758, 0.8395, 0.6639], ["Dy", 0.1398, 0.1583, 0.9276], ["O", 0.991, 0.4942, 0.7893], ["O", 0.0013, 0.3412, 0.7118], ["Dy", 0.0219, 0.155, 0.6949], ["O", 0.6873, 0.5857, 0.8418], ["O", 0.489, 0.8395, 0.7175], ["O", 0.8523, 0.1657, 0.9648], ["O", 0.9766, 0.9732, 0.7942], ["O", 0.5022, 0.4972, 0.9596], ["O", 0.648, 0.6222, 0.7235], ["Hf", 0.4954, 0.8486, 0.8865], ["O", 0.6768, 0.84, 0.6631], ["O", 0.8274, 0.4498, 0.9092], ["O", 0.8167, 0.6666, 0.9612]]}, "definitions": "The barrier for holes is the channel's valence edge less the insulator's, and that for electrons is the insulator's conduction edge less the channel's. By our own rule, the glass's valence edge passes over one filled level for every 20 anions, which in oxides usually puts it 0.2 to 0.7 eV under the highest, and with nitrogen can put it further. Its conduction edge passes over up to as many empty levels that are spread over fewer than ten atoms.", "run_times": ["r²SCAN and HSE06 on the channel's crystal in our DFT code (8 atoms): 8 s on 16 vCPUs (Intel Xeon).", "melt, quench and vibrations of the glass with PET-MAD, 6 runs (97 atoms): 1,526 to 1,654 s each on 4 vCPUs (AMD EPYC).", "r²SCAN relaxation of the glass in our DFT code, 6 runs (97 atoms): 229 to 455 s each on 16 vCPUs (Intel Xeon).", "levels of the glass in our DFT code, once with HSE06 and twice with dielectric-dependent PBE0, 6 runs (97 atoms): 571 to 974 s each on 16 vCPUs (Intel Xeon).", "melt and quench of the insulator on the channel with PET-MAD, 10 runs (274 atoms): 1,124 to 3,062 s each on 16 vCPUs (AMD EPYC).", "r²SCAN relaxation of the stack in our DFT code, 10 runs (370 atoms): 253 to 727 s each on 16 vCPUs (Intel Xeon)."]}